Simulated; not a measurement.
{"formula": "AgCuS", "space_group": "Fddd", "property": "spin–orbit splittings at the band edges", "method": {"name": "r²SCAN with spin–orbit coupling", "program": "dft", "known_error": "In our tests on 11 semiconductors with no atom heavier than tellurium, r²SCAN's split-off energies were typically 5% under the measured ones (in Carrier and Wei, arXiv:cond-mat/0403409), while its gaps are usually too narrow, and its spin splittings have had only one test against measurement (Sakano et al., arXiv:1205.3005)."}, "notes": ["The bands, and so the gap, were made self-consistent with spin–orbit coupling, with no atom moved.", "The crystal has an inversion, which with time reversal keeps every level twofold, so no band's spins are split.", "Coordinates of k are in the reciprocal axes of the conventional cell.", "The remaining notes are on the crystal's structure and ground state.", "r²SCAN puts Cu's and Ag's filled d levels too high, so such a compound's gap is typically 0.6 to 1.1 eV too narrow, and can close."], "caution": "The crystal's structure or ground state is in some doubt; see the notes after the results.", "values": {"r²SCAN_gap_without_the_coupling_eV": 0.39, "r²SCAN_gap_with_the_coupling_eV": 0.38, "valence_top_at": "near k = (0.83, 0, 0)", "conduction_bottom_at": "Γ", "valence_spin_splitting_meV": 0, "valence_spin_splitting_coefficient_α_eV_Å": 0, "conduction_spin_splitting_meV": 0, "conduction_spin_splitting_coefficient_α_eV_Å": 0}, "measured": ["Measured on AgCuS (room-temperature orthorhombic (beta), Cmc21): band gap 0.9 eV (optical diffuse reflectance)."], "structure": {"origin_choice": 2, "cell": {"a": 9.049, "b": 9.897, "c": 10.071}, "sites": [["Ag", "16g", 0.125, 0.125, 0.4655], ["Cu", "16c", 0, 0, 0], ["S", "16e", 0.3854, 0.125, 0.125]], "relaxed_in": "r²SCAN", "starting_structure": "a calculated one from the Alexandria database"}, "ground_state": {"method": "r²SCAN", "program": "dft", "energy_above_hull_meV_per_atom": 58, "magnetic_order": "none"}, "notes_on_the_results": {"notes": ["Without the coupling, neither edge is a threefold level that lies clear of the other bands, so no split-off energy is given.", "The remaining notes are on the crystal's structure and ground state.", "Another structure of this formula, one from the Materials Project in space group Pnma, lies 41 meV per atom below the crystal."]}, "run_times": {"this_property": ["r²SCAN+SOC single point with band energies (12 atoms, 4×4×4 k-mesh, with a search for the band edges over many further k-points): 18 s on 16 vCPUs (Intel Xeon)."]}}